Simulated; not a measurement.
{"defect": "Zn in place of Hf", "place": "2.0 Å into the amorphous HfO₂ from interface 1, amorphous In₃GaZn₂O₈ under amorphous HfO₂", "stack": "amorphous HfO₂ on amorphous In₃GaZn₂O₈", "series": ["Zn on the Hf site of amorphous HfO₂ in a stack of amorphous HfO₂ on amorphous In₃GaZn₂O₈, by its depth at interface 1, amorphous In₃GaZn₂O₈ under amorphous HfO₂"], "model": "The clean cell has 260 atoms and is 11.0 × 11.0 Å in the plane. It repeats 14 Å of amorphous In₃GaZn₂O₈ and 12 Å of amorphous HfO₂, with no vacuum. The periodic stack has 14 Å of amorphous In₃GaZn₂O₈ and 12 Å of amorphous HfO₂, with two abrupt interfaces and no hydrogen. Both glasses were melted and quenched together, with walls to keep their cations from mixing, on the learned potential NEP89, and then annealed on the learned potential PET-MAD, while a restraint kept the layers from polarising along the normal. This one was chosen from 8 that r²SCAN relaxed, by their energies, gaps, built-in fields and odd coordinations. It was quenched as InGaZnO₄, and In then replaced half of the Ga, evenly in depth and on the sites with more neighbours. r²SCAN aged it by keeping whichever of 812 local disturbances lowered it, and relaxed its atoms and its period at a fixed area. The glass rearranged on that replacement, with atoms moving by up to 2.3 Å, so a site may have other neighbours than in the InGaZnO₄ stack. The disorder of so small a cell leaves a built-in field of about 0.4 V/nm in the amorphous In₃GaZn₂O₈, in r²SCAN. It is one model of many possible local structures.", "method": "Plane-wave PAW DFT in our DFT code, with waves that fade out about a cutoff of 510 eV and end at 561, the one k-point (¼, ¼, ¼) and 0.01 eV of Gaussian smearing. The meta-GGA r²SCAN and the screened hybrid HSE06 each relaxed all the atoms, at a fixed lattice. The learned potential PET-MAD, which knows no charge, relaxed 50 starts near this site and proposed 20 forms. Rough neutral single points, and then the relaxed states' orbitals, suggested which charges could be stable with the Fermi level between about -0.4 and 3.9 eV on HSE06's scale below. No charge past ±4 was tried, nor past ±2 in a cell that differs from the clean one only by an O atom or an added H. r²SCAN relaxed the likeliest forms, and some that were built by rule, with the charge +4, +3, +2, +1, 0, −1 or −2. In each charge that it held, it also relaxed any new form among the lowest two that another learned potential found from those forms and 32 or more distortions. That search had two rounds, whose starts and forms are counted together, repeats included. The second had more and other distortions, and handed up to twice as many forms to r²SCAN. HSE06 relaxed the lowest of them and further starts, with the charge +2, +1, 0, −1 or −2. Each charge's lowest state was then solved again, in every functional, with a free spin and a search for lower electronic states. A charge counts only if it stays at the defect. Its periodic images are removed by this study's own solution of Komsa and Pasquarello's model, with a Gaussian charge and a fitted dipole between layers of calculated permittivity, lined up at the far atoms. As a check, HSE06 relaxed each state again in a cell of twice the area, without that search. A layer's band edges are calculated apart, in the same functional on a k-mesh, and lined up by the potential at its inner atoms. They are the bulk material's, and lack a thin layer's confinement, though a monolayer's are those of the lone sheet. A crystal's have r²SCAN's shift from spin–orbit coupling, which nothing else has, and a glass's lie in the tails of its bands. No energy has vibrations or temperature.", "known_errors": "Against 10 measured levels of dangling bonds at Si and SiC under SiO₂, HSE06 was 0.58 eV off on average (28% of the gap). That failed our check, as it did no better between like cases than predicting no change. On Si its +1/0 levels were on average 0.31 eV too low (28%), and its 0/−1 levels 0.13 eV too high (12%). On SiC those of a C adatom over a second-layer C, which may not be the measured centre, were 2.01 eV too high (62%). Against 46 measured levels of main-group defects in bulk crystals, placed in the middle of such stacks' channels, HSE06 gave a value for 43, and was 0.13 eV off on average (7% of the gap). That missed our marks, but beat predicting no change between like cases. Against 24 measured levels of transition metals placed likewise, HSE06 was 0.18 eV off on average (13% of the gap). That passed our check. Against 9 measured levels in insulators, which are less surely assigned, HSE06 gave a value for 7, and was 0.54 eV off on average (8% of the insulator's calculated gap), mostly too low. That missed our marks, but beat predicting no change between like cases. Against 36 measured valence offsets at insulators, HSE06 was 0.73 eV off on average (36% of their size), mostly too low. That missed our marks, but beat predicting no change between like cases. HSE06's isotropic hyperfine couplings were a median of 22% from 9 measured ones. That missed our marks, but beat predicting no change between like cases. A 4×4 k-mesh moved r²SCAN's formation energies of seven defects by up to 0.03 eV (about 1%) in a stack on Si that is 12 Å wide, and a Si vacancy's by 0.18 eV (about 5%) in one of 11 Å. The search for forms had one round unless the method says two, and it can miss a lower one, above all in a glass. After one round, a harder search put some charge over 0.1 eV lower in r²SCAN in 18 of 70 random defects, by 0.55 eV on average (19% of those formation energies) and up to 1.3. After two, a third round did so in 8 of 50 others, by 0.47 eV on average (23% of those formation energies) and up to 1.0. A state with fewer than two unpaired electrons had our DFT code's light search for lower electronic states, and its standard one lowered none of 180 such states. In 139 defects, VASP's r²SCAN levels on the same structures differed by 0.02 eV on average (0.8% of the first layer's HSE06 gap).", "notes": ["In HSE06 these atoms have left their sites in the clean stack, by up to 2.0 Å: in charge 0, O193. The energies and levels of such a charge include that rearrangement.", "In charge +1 the atoms ended in different forms in HSE06 and r²SCAN, so part of their difference is one of structure.", "In HSE06's charge −1 and −2 the stack has rebonded well beyond the defect, and an atom over 5 Å away has moved by over 1 Å. Its energy and levels include that rearrangement.", "In HSE06's charge +2 and 0 the stack's own anions have bonded to each other (O88–O193 and O97–O242), which takes two holes. A level that makes such a bond may be the stack's own, and the search reaches it beside only some defects.", "A cell of twice the area moves HSE06's energy of charge +2 by +0.41 eV, so the values aren't converged to better than that.", "In HSE06's charge −1 and −2 the atoms that have moved or rebonded reach nearly or right across the cell, so that form may need its own periodic images. ", "The defect may have further levels in its own layer's wider gap, since a charge whose orbital lies in the bands of amorphous In₃GaZn₂O₈ can't be kept on it here."], "conventions": "Edges, levels and orbitals count from each functional's own valence edge of amorphous In₃GaZn₂O₈, where that layer comes nearest to the defect. A formation energy has the Fermi level there, and exchanges atoms with hcp Zn and hcp Hf. A solid element has its r²SCAN structure, a dense k-mesh, and no spin unless it's Cr, Mn, Fe, Co or Ni. A hybrid's energy for a metal is a doubtful zero, as the program often warned there of an unstable state, and its search lowered Co and Ni by 0.1 to 0.3 eV an atom. Atoms keep their numbers in the clean stack. The near atoms' places count from the defect's centre, with z across the layers. Each is at its periodic image nearest that, so a bond may cross the cell's edge. An IAO charge is an atom's charge in our DFT code's intrinsic atomic orbitals. A distortion includes any shift of whole layers against each other, which so small a cell can exaggerate.", "the_site_in_the_clean_stack_in_HSE06": {"atoms": [{"atom": "Hf178", "bonds_angstrom": ["O 2.009", "O 2.047", "O 2.063", "O 2.148", "O 2.224", "O 2.228", "O 2.534", "O 2.799"], "iao_charge": 1.48}]}, "band_edges_eV": {"HSE06": {"amorphous In₃GaZn₂O₈": {"valence": 0.0, "conduction": 2.26}, "amorphous HfO₂": {"valence": -0.43, "conduction": 5.12}}, "HISS": {"amorphous In₃GaZn₂O₈": {"valence": 0.0, "conduction": 3.19}, "amorphous HfO₂": {"valence": -0.48, "conduction": 5.88}}, "TASK": {"amorphous In₃GaZn₂O₈": {"valence": 0.0, "conduction": 2.07}, "amorphous HfO₂": {"valence": -0.61, "conduction": 4.71}}, "r²SCAN": {"amorphous In₃GaZn₂O₈": {"valence": 0.0, "conduction": 1.18}, "amorphous HfO₂": {"valence": -0.53, "conduction": 3.91}}}, "lowest held charges as the Fermi level rises through the gap of amorphous In₃GaZn₂O₈": {"HSE06": ["+2", "0", "−2"], "HISS": ["+2", "0", "−2"], "TASK": ["+2", "0", "−2"], "r²SCAN": ["+2", "0", "−2"]}, "charge_transition_levels": [{"charges": "+2/+1", "eV": {"HSE06": 1.76, "HISS": 2.36, "TASK": 0.29, "r²SCAN": 0.63}, "against amorphous In₃GaZn₂O₈": {"in the gap": ["HSE06", "HISS", "TASK", "r²SCAN"]}, "in_HSE06": {"both_charges_can_be_the_lowest": false, "mass_weighted_distortion_angstrom_root_u": 13.5, "note": "The two charges differ in their bonds, so the distortion and any relaxation energy include that rebonding, which may have a barrier.", "note_on_the_distortion": "Its largest move is O82's, about 6 Å from the defect, and may be a rearrangement of the stack's own. The atoms within 5 Å of the defect give 9.4 Å√u.", "from the edges of amorphous In₃GaZn₂O₈, eV": {"over_valence": 1.76, "under_conduction": 0.51}, "from the edges of amorphous HfO₂, eV": {"over_valence": 2.19, "under_conduction": 3.36}, "eV in a cell of twice the area": 1.46}}, {"charges": "+2/0", "eV": {"HSE06": 1.22, "HISS": 1.74, "TASK": 0.07, "r²SCAN": 0.27}, "against amorphous In₃GaZn₂O₈": {"in the gap": ["HSE06", "HISS", "TASK", "r²SCAN"]}, "in_HSE06": {"both_charges_can_be_the_lowest": true, "mass_weighted_distortion_angstrom_root_u": 11.8, "note": "The two charges differ in their bonds, so the distortion and any relaxation energy include that rebonding, which may have a barrier.", "note_on_the_distortion": "Its largest move is O82's, about 6 Å from the defect, and may be a rearrangement of the stack's own. The atoms within 5 Å of the defect give 7.3 Å√u.", "from the edges of amorphous In₃GaZn₂O₈, eV": {"over_valence": 1.22, "under_conduction": 1.04}, "from the edges of amorphous HfO₂, eV": {"over_valence": 1.66, "under_conduction": 3.9}, "eV in a cell of twice the area": 1.04}}, {"charges": "+1/0", "eV": {"HSE06": 0.69, "HISS": 1.11, "TASK": -0.16, "r²SCAN": -0.09}, "against amorphous In₃GaZn₂O₈": {"in the gap": ["HSE06", "HISS"], "under the valence edge": ["TASK", "r²SCAN"]}, "in_HSE06": {"both_charges_can_be_the_lowest": false, "mass_weighted_distortion_angstrom_root_u": 6.2, "note": "The two charges differ in their bonds, so the distortion and any relaxation energy include that rebonding, which may have a barrier.", "from the edges of amorphous In₃GaZn₂O₈, eV": {"over_valence": 0.69, "under_conduction": 1.57}, "from the edges of amorphous HfO₂, eV": {"over_valence": 1.12, "under_conduction": 4.43}, "at the fixed atoms of charge +1": {"vertical_level_eV": 2.48, "relaxation_energy_eV": 1.8}, "at the fixed atoms of charge 0": {"vertical_level_eV": -0.4, "relaxation_energy_eV": 1.08}, "eV in a cell of twice the area": 0.61}}, {"charges": "0/−1", "eV": {"HSE06": 1.77, "HISS": 2.23, "TASK": 0.45, "r²SCAN": 0.52}, "against amorphous In₃GaZn₂O₈": {"in the gap": ["HSE06", "HISS", "TASK", "r²SCAN"]}, "in_HSE06": {"both_charges_can_be_the_lowest": false, "mass_weighted_distortion_angstrom_root_u": 33.6, "note": "The two charges differ in their bonds, so the distortion and any relaxation energy include that rebonding, which may have a barrier.", "from the edges of amorphous In₃GaZn₂O₈, eV": {"over_valence": 1.77, "under_conduction": 0.5}, "from the edges of amorphous HfO₂, eV": {"over_valence": 2.2, "under_conduction": 3.35}}}, {"charges": "0/−2", "eV": {"HSE06": 1.54, "HISS": 2.03, "TASK": 0.36, "r²SCAN": 0.49}, "against amorphous In₃GaZn₂O₈": {"in the gap": ["HSE06", "HISS", "TASK", "r²SCAN"]}, "in_HSE06": {"both_charges_can_be_the_lowest": true, "mass_weighted_distortion_angstrom_root_u": 31.1, "note": "The two charges differ in their bonds, so the distortion and any relaxation energy include that rebonding, which may have a barrier.", "from the edges of amorphous In₃GaZn₂O₈, eV": {"over_valence": 1.54, "under_conduction": 0.72}, "from the edges of amorphous HfO₂, eV": {"over_valence": 1.97, "under_conduction": 3.58}}}, {"charges": "−1/−2", "eV": {"HSE06": 1.31, "HISS": 1.83, "TASK": 0.27, "r²SCAN": 0.45}, "against amorphous In₃GaZn₂O₈": {"in the gap": ["HSE06", "HISS", "TASK", "r²SCAN"]}, "in_HSE06": {"both_charges_can_be_the_lowest": false, "mass_weighted_distortion_angstrom_root_u": 9.1, "note": "The two charges differ in their bonds, so the distortion and any relaxation energy include that rebonding, which may have a barrier.", "from the edges of amorphous In₃GaZn₂O₈, eV": {"over_valence": 1.31, "under_conduction": 0.95}, "from the edges of amorphous HfO₂, eV": {"over_valence": 1.75, "under_conduction": 3.81}, "at the fixed atoms of charge −2": {"vertical_level_eV": -0.26, "relaxation_energy_eV": 1.57}}}], "U = E(q+1) + E(q−1) − 2E(q), in eV, by q": {"+1": {"HSE06": -1.07, "HISS": -1.25, "TASK": -0.45, "r²SCAN": -0.72}, "0": {"HSE06": 1.08, "HISS": 1.12, "TASK": 0.61, "r²SCAN": 0.62}, "−1": {"HSE06": -0.46, "HISS": -0.4, "TASK": -0.19, "r²SCAN": -0.07}}, "charge_states": [{"charge": "+2", "formation_energy_eV": {"HSE06": 6.25, "HISS": 5.76, "r²SCAN": 8.34}, "in_HSE06": {"net_spin_moment_mu_B": 0, "atoms": [{"atom": "Zn261", "bonds_angstrom": {"O137": 1.882, "O242": 2.008, "O88": 2.013, "O113": 2.028}, "bond_angles_degrees": [83.0, 92.3, 102.2, 102.4, 117.8, 150.6], "iao_charge": 1.51}, {"atom": "Ga20", "bonds_angstrom": {"O218": 1.87, "O197": 1.919, "O83": 1.94, "O112": 1.964, "O227": 1.985}, "iao_charge": 1.03, "iao_charge_in_the_clean_stack": 1.03}, {"atom": "O82", "bonds_angstrom": {"Zn58": 1.997, "Zn60": 2.064, "In21": 2.098, "In15": 2.179}, "bond_angles_degrees": [92.2, 94.9, 97.4, 99.1, 142.3, 142.7], "iao_charge": -1.05, "iao_charge_in_the_clean_stack": -0.92}, {"atom": "Zn42", "bonds_angstrom": {"O235": 1.916, "O260": 1.997, "O249": 2.0, "O112": 2.092}, "bond_angles_degrees": [92.5, 98.9, 113.9, 114.9, 116.2, 121.7], "iao_charge": 1.52, "iao_charge_in_the_clean_stack": 1.53}, {"atom": "O218", "bonds_angstrom": {"Ga20": 1.87, "In15": 2.046, "In9": 2.354}, "bond_angles_degrees": [101.6, 122.0, 130.8], "iao_charge": -0.84, "iao_charge_in_the_clean_stack": -0.91}, {"atom": "Zn60", "bonds_angstrom": {"O72": 1.922, "O259": 1.995, "O109": 2.048, "O82": 2.064}, "bond_angles_degrees": [86.4, 86.9, 91.3, 115.9, 119.9, 141.5], "iao_charge": 1.52, "iao_charge_in_the_clean_stack": 1.52}, {"atom": "O242", "bonds_angstrom": {"O97": 1.437, "Zn261": 2.008, "Hf144": 2.396, "Hf147": 2.486}, "bond_angles_degrees": [93.0, 94.6, 105.8, 109.7, 116.9, 130.7], "iao_charge": -0.56, "iao_charge_in_the_clean_stack": -0.89}, {"atom": "Hf144", "bonds_angstrom": {"O113": 2.004, "O237": 2.013, "O91": 2.069, "O128": 2.088, "O212": 2.221, "O242": 2.396}, "iao_charge": 1.54, "iao_charge_in_the_clean_stack": 1.52}], "new_bonds_angstrom": {"Zn57–O113": 2.15, "Zn60–O82": 2.06, "O88–O193": 1.46, "O88–Zn261": 2.01, "O97–O242": 1.44, "O113–Zn261": 2.03, "O137–Zn261": 1.88, "Hf144–O242": 2.4, "O242–Zn261": 2.01}, "broken_bonds_angstrom": {"Ga20–O82": 3.27, "Zn42–O218": 3.04, "Zn60–O242": 3.75, "Hf144–O193": 2.9}, "largest_move_of_a_host_atom_angstrom": {"within 5 Å": 1.3, "beyond": 1.11}, "included_correction_for_periodic_images_eV": 0.07, "near_atoms_angstrom": {"Zn261": [-0.12, 0.03, 0.0], "O242": [1.88, -0.06, -0.19], "O137": [-1.77, -0.79, 0.38], "O88": [0.01, 1.41, 1.46], "O113": [0.02, 1.16, -1.68], "O252": [0.31, -1.52, 1.94], "O97": [2.42, 0.38, 1.06], "O193": [0.72, 2.47, 0.75], "O117": [-2.3, 1.91, 0.18], "O72": [-0.81, -2.83, -0.96], "Hf170": [-1.18, -2.69, 1.03], "Zn57": [-0.86, 2.9, -0.76], "Hf144": [1.93, 1.73, -1.78], "Hf163": [1.23, 0.01, 3.07], "Hf174": [-3.31, 0.29, -0.39], "Zn51": [-1.01, 0.59, -3.28], "O257": [-2.68, 0.47, -2.36], "Zn60": [0.84, -3.27, -1.84], "O259": [1.79, -1.88, -2.92], "Hf147": [3.3, -1.58, -1.56], "O91": [3.38, 0.34, -2.3], "O128": [3.31, 2.46, -0.39], "O109": [2.5, -3.32, -0.65], "O237": [1.5, 3.64, -2.23], "O212": [1.82, 1.54, -3.99], "O82": [1.66, -4.65, -3.13], "In21": [-0.01, 5.08, -3.12], "Zn58": [2.67, -3.36, -4.28], "O227": [0.21, 4.06, -4.92], "In15": [3.04, 4.67, -3.2], "O218": [2.97, 4.98, -5.22], "O249": [4.54, 2.17, -5.98], "O112": [1.46, 3.33, -6.95], "O197": [-0.03, -4.59, -6.46], "Ga20": [1.35, 5.12, -6.15], "Zn42": [3.46, 2.98, -7.46], "O83": [2.36, -4.91, -7.48], "In9": [4.43, -4.85, -6.65], "O235": [2.98, 1.77, -8.86], "O260": [4.69, 4.47, -7.96]}}, "change of HSE06's formation energy in a cell of twice the area, eV": 0.41, "higher_forms_without_the_electronic_search": {"r²SCAN": [{"eV_higher": 0.25, "net_spin_moment_mu_B": 0, "new_bonds_angstrom": {"Zn57–O113": 2.16, "Zn60–O213": 2.1, "O88–O193": 1.49, "O88–Zn261": 2.03, "O97–O242": 1.47, "O113–Zn261": 2.03, "O137–Zn261": 1.9, "Hf144–O242": 2.41, "O242–Zn261": 2.01}, "broken_bonds_angstrom": {"Zn60–O242": 3.61, "Hf144–O193": 2.94}}, {"eV_higher": 0.94, "net_spin_moment_mu_B": 0, "new_bonds_angstrom": {"Zn57–O113": 2.05, "Zn60–O82": 2.08, "O88–O193": 1.49, "O88–Zn261": 2.07, "O97–O187": 1.52, "O113–Zn261": 2.08, "O137–Zn261": 1.92, "Hf144–O242": 2.22, "O242–Zn261": 1.93}, "broken_bonds_angstrom": {"Ga20–O82": 3.22, "Zn42–O218": 2.91, "Zn60–O242": 3.56, "Hf144–O193": 2.85}}, {"eV_higher": 1.36, "net_spin_moment_mu_B": 0, "new_bonds_angstrom": {"Zn57–O113": 2.1, "Zn60–O213": 2.16, "O88–O193": 1.43, "O88–Zn261": 2.02, "O97–Zn261": 2.13, "O113–Zn261": 2.17, "O137–Zn261": 2.05, "Hf144–O195": 2.43, "O242–Zn261": 1.88}, "broken_bonds_angstrom": {"In5–O195": 3.23, "Hf144–O193": 3.36}}, {"eV_higher": 1.74, "net_spin_moment_mu_B": 0, "new_bonds_angstrom": {"In5–O260": 2.5, "Zn60–O213": 2.16, "O88–Zn261": 1.86, "O113–O242": 1.39, "O137–Zn261": 1.94, "Hf144–O195": 2.52, "O193–Zn261": 1.93, "O242–Zn261": 1.96}, "broken_bonds_angstrom": {"In5–O195": 3.27, "Zn60–O242": 2.46, "Hf147–O242": 2.93, "Hf179–O193": 3.13}}, {"eV_higher": 2.05, "net_spin_moment_mu_B": 0, "new_bonds_angstrom": {"In5–O260": 2.42, "Zn60–O213": 2.25, "O88–Zn261": 1.9, "O97–Zn261": 2.16, "O113–O193": 1.47, "O137–Zn261": 2.08, "Hf144–O195": 2.28, "O193–Zn261": 2.1, "O242–Zn261": 1.88, "O252–Zn261": 2.29}, "broken_bonds_angstrom": {"In5–O195": 3.37, "Hf179–O193": 3.81}}]}}, {"charge": "+1", "formation_energy_eV": {"HSE06": 8.0, "HISS": 8.12, "r²SCAN": 8.97}, "in_HSE06": {"net_spin_moment_mu_B": 1, "atoms": [{"atom": "Zn261", "bonds_angstrom": {"O242": 1.863, "O137": 1.891, "O113": 2.085}, "bond_angles_degrees": [80.6, 118.2, 160.5], "iao_charge": 1.49}, {"atom": "O88", "bonds_angstrom": {"O193": 1.304, "Hf164": 2.425, "Hf163": 2.469}, "bond_angles_degrees": [104.0, 118.5, 125.6], "iao_charge": -0.22, "iao_charge_in_the_clean_stack": -0.76}, {"atom": "O193", "bonds_angstrom": {"O88": 1.304, "Hf179": 2.422}, "bond_angles_degrees": [114.4], "iao_charge": -0.29, "iao_charge_in_the_clean_stack": -0.89}, {"atom": "Zn57", "bonds_angstrom": {"O85": 1.874, "O117": 1.949, "O113": 2.004, "O73": 2.248}, "bond_angles_degrees": [77.2, 87.2, 104.2, 109.5, 122.8, 157.6], "iao_charge": 1.51, "iao_charge_in_the_clean_stack": 1.52}, {"atom": "Zn60", "bonds_angstrom": {"O72": 1.933, "O259": 1.975, "O109": 2.004, "O213": 2.096}, "bond_angles_degrees": [78.6, 86.5, 104.8, 120.7, 127.5, 145.1], "iao_charge": 1.51, "iao_charge_in_the_clean_stack": 1.52}, {"atom": "O242", "bonds_angstrom": {"Zn261": 1.863, "Hf147": 2.06, "Hf144": 2.152}, "bond_angles_degrees": [102.7, 106.1, 147.1], "iao_charge": -0.97, "iao_charge_in_the_clean_stack": -0.89}, {"atom": "Hf144", "bonds_angstrom": {"O113": 2.062, "O91": 2.085, "O128": 2.099, "O237": 2.134, "O242": 2.152, "O212": 2.18}, "iao_charge": 1.58, "iao_charge_in_the_clean_stack": 1.52}], "new_bonds_angstrom": {"Zn57–O113": 2.0, "Zn60–O213": 2.1, "O88–O193": 1.3, "O113–Zn261": 2.08, "O137–Zn261": 1.89, "Hf144–O242": 2.15, "O242–Zn261": 1.86}, "broken_bonds_angstrom": {"Zn57–O193": 2.32, "Zn60–O242": 3.01, "Hf144–O193": 3.12}, "largest_move_of_a_host_atom_angstrom": {"within 5 Å": 0.95, "beyond": 0.24}, "hirshfeld_spins": {"O88": 0.47, "O193": 0.43}, "hyperfine_couplings_MHz": [{"atom": "O88", "isotope": "O-17", "isotropic": -48.3, "principal_values": [-227.2, 39.3, 43.1]}, {"atom": "O193", "isotope": "O-17", "isotropic": -43.2, "principal_values": [-206.3, 36.2, 40.7]}, {"atom": "O190", "isotope": "O-17", "isotropic": -4.7, "principal_values": [-10.7, -1.6, -1.6]}, {"atom": "O137", "isotope": "O-17", "isotropic": -3.1, "principal_values": [-7.5, -0.9, -0.9]}], "localised_orbitals": [{"eV": 2.02, "spin": "down", "filling": 0.0, "share_on_the_near_atoms": 0.9, "largest_shares": {"O88": 0.44, "O193": 0.4}}], "included_correction_for_periodic_images_eV": 0.02, "near_atoms_angstrom": {"Zn261": [-0.16, -0.31, -0.46], "O137": [-1.76, -0.62, 0.5], "O242": [1.63, -0.4, -0.96], "O88": [-0.08, 1.48, 1.56], "O113": [-0.08, 1.35, -1.73], "O252": [0.27, -1.54, 2.0], "O193": [0.55, 2.35, 0.81], "O72": [-0.88, -2.48, -0.95], "O97": [2.38, 0.62, 1.44], "Hf170": [-1.25, -2.6, 1.08], "Hf144": [1.97, 1.54, -1.85], "O117": [-2.41, 1.99, 0.25], "Zn57": [-1.02, 2.86, -0.81], "Hf163": [1.24, 0.04, 3.07], "Hf174": [-3.35, 0.32, -0.35], "Zn51": [-1.04, 0.6, -3.32], "O257": [-2.67, 0.46, -2.32], "Zn60": [0.71, -3.13, -1.84], "Hf147": [3.2, -1.58, -1.57], "Hf164": [-2.15, 2.6, 2.13], "O128": [3.28, 2.36, -0.43], "O259": [1.87, -2.14, -3.1], "Hf179": [2.81, 2.83, 1.55], "O91": [3.54, 0.27, -2.39], "O109": [2.38, -3.52, -0.8], "O237": [1.61, 3.59, -2.3], "O212": [1.85, 1.44, -4.02], "O73": [-1.45, 4.37, 0.79], "O85": [-1.39, 4.21, -2.06], "O213": [-0.8, -3.94, -3.04]}}, "change of HSE06's formation energy in a cell of twice the area, eV": 0.12, "higher_forms_without_the_electronic_search": {"HSE06": [{"eV_higher": 0.08, "net_spin_moment_mu_B": 1, "new_bonds_angstrom": {"Zn57–O113": 2.07, "Zn60–O213": 2.13, "O88–O193": 1.46, "O88–Zn261": 2.04, "O113–Zn261": 2.12, "O137–Zn261": 1.91, "Hf144–O242": 2.32, "O242–Zn261": 1.93}, "broken_bonds_angstrom": {"Zn60–O242": 3.23, "Hf144–O193": 3.07}}], "r²SCAN": [{"eV_higher": 0.08, "net_spin_moment_mu_B": 1, "new_bonds_angstrom": {"Zn57–O113": 2.0, "Zn60–O213": 2.09, "O88–O193": 1.33, "O113–Zn261": 2.09, "O137–Zn261": 1.89, "Hf144–O242": 2.16, "O242–Zn261": 1.86}, "broken_bonds_angstrom": {"Zn57–O193": 2.3, "Zn60–O242": 3.01, "Hf144–O193": 3.1}}, {"eV_higher": 0.11, "net_spin_moment_mu_B": 1, "new_bonds_angstrom": {"Zn60–O213": 2.12, "O88–Zn261": 1.97, "O97–O242": 1.47, "O113–Zn261": 2.0, "O137–Zn261": 1.93, "Hf144–O242": 2.46, "O242–Zn261": 2.03}, "broken_bonds_angstrom": {"Zn60–O242": 3.55}}, {"eV_higher": 0.2, "net_spin_moment_mu_B": 1, "new_bonds_angstrom": {"Zn57–O113": 2.12, "Zn60–O213": 2.24, "O88–O193": 1.47, "O88–Zn261": 2.03, "O97–Zn261": 2.24, "O113–Zn261": 2.14, "O137–Zn261": 2.04, "Hf144–O195": 2.45, "Hf168–O193": 2.81, "O242–Zn261": 1.9}, "broken_bonds_angstrom": {"In5–O195": 3.16, "Hf144–O193": 3.36}}, {"eV_higher": 0.61, "net_spin_moment_mu_B": 1, "new_bonds_angstrom": {"Zn60–O213": 2.19, "O88–Zn261": 1.93, "O113–O242": 1.48, "O137–Zn261": 1.97, "O193–Zn261": 1.96, "O242–Zn261": 2.0}, "broken_bonds_angstrom": {"Hf179–O193": 3.13}}, {"eV_higher": 0.92, "net_spin_moment_mu_B": 1, "new_bonds_angstrom": {"In5–O260": 2.45, "O88–Zn261": 1.92, "O97–Zn261": 2.26, "O113–O193": 1.48, "O137–Zn261": 2.09, "Hf144–O195": 2.29, "O193–Zn261": 2.1, "O242–Zn261": 1.9, "O252–Zn261": 2.28}, "broken_bonds_angstrom": {"In5–O195": 3.34, "Hf179–O193": 3.79}}, {"eV_higher": 1.05, "net_spin_moment_mu_B": 1, "new_bonds_angstrom": {"Zn57–O113": 2.12, "Zn60–O213": 2.12, "O88–Zn261": 2.0, "O113–Zn261": 2.07, "O137–Zn261": 1.91, "Hf144–O242": 2.36, "O242–Zn261": 1.92}, "broken_bonds_angstrom": {"Zn60–O242": 3.17}}]}}, {"charge": "0", "formation_energy_eV": {"HSE06": 8.69, "HISS": 9.23, "r²SCAN": 8.87}, "in_HSE06": {"net_spin_moment_mu_B": 0, "atoms": [{"atom": "Zn261", "bonds_angstrom": {"O242": 1.901, "O137": 1.933, "O193": 2.064, "O113": 2.188}, "bond_angles_degrees": [77.0, 92.4, 97.6, 112.2, 121.8, 143.9], "iao_charge": 1.51}, {"atom": "Zn57", "bonds_angstrom": {"O85": 1.899, "O113": 1.994, "O117": 1.995, "O73": 2.182, "O88": 2.23}, "iao_charge": 1.52, "iao_charge_in_the_clean_stack": 1.52}, {"atom": "O193", "bonds_angstrom": {"O88": 1.455, "Zn261": 2.064, "Hf164": 2.341, "Hf163": 2.428}, "bond_angles_degrees": [93.8, 98.7, 100.4, 116.4, 123.1, 123.4], "iao_charge": -0.55, "iao_charge_in_the_clean_stack": -0.89}, {"atom": "Zn60", "bonds_angstrom": {"O72": 1.897, "O259": 1.961, "O109": 2.022, "O213": 2.14}, "bond_angles_degrees": [76.5, 86.3, 103.5, 120.2, 136.5, 142.9], "iao_charge": 1.51, "iao_charge_in_the_clean_stack": 1.52}, {"atom": "O242", "bonds_angstrom": {"Zn261": 1.901, "Hf147": 2.045, "Hf144": 2.171}, "bond_angles_degrees": [98.6, 105.6, 155.8], "iao_charge": -0.96, "iao_charge_in_the_clean_stack": -0.89}, {"atom": "O88", "bonds_angstrom": {"O193": 1.455, "Zn57": 2.23, "Hf179": 2.235}, "bond_angles_degrees": [97.2, 115.5, 145.7], "iao_charge": -0.54, "iao_charge_in_the_clean_stack": -0.76}, {"atom": "Hf163", "bonds_angstrom": {"O97": 2.067, "O202": 2.079, "O252": 2.135, "O223": 2.159, "O194": 2.221, "O127": 2.258, "O232": 2.31, "O193": 2.428}, "iao_charge": 1.5, "iao_charge_in_the_clean_stack": 1.49}, {"atom": "Hf164", "bonds_angstrom": {"O221": 1.905, "O117": 2.001, "O248": 2.075, "O198": 2.08, "O73": 2.334, "O193": 2.341}, "iao_charge": 1.54, "iao_charge_in_the_clean_stack": 1.53}], "new_bonds_angstrom": {"Zn57–O88": 2.23, "Zn57–O113": 1.99, "Zn60–O213": 2.14, "O88–Hf179": 2.23, "O88–O193": 1.46, "O113–Zn261": 2.19, "O137–Zn261": 1.93, "Hf144–O242": 2.17, "Hf163–O193": 2.43, "Hf164–O193": 2.34, "O193–Zn261": 2.06, "O242–Zn261": 1.9}, "broken_bonds_angstrom": {"Zn57–O193": 2.81, "Zn60–O242": 2.97, "O88–Hf163": 3.34, "O88–Hf164": 2.94, "Hf144–O193": 3.89, "Hf179–O193": 3.15}, "largest_move_of_a_host_atom_angstrom": {"within 5 Å": 2.1, "beyond": 0.23}, "included_correction_for_periodic_images_eV": 0.0, "near_atoms_angstrom": {"Zn261": [0.0, 0.0, 0.0], "O242": [1.61, -0.39, -0.93], "O137": [-1.75, -0.69, 0.45], "O193": [-0.08, 1.41, 1.5], "O113": [-0.06, 1.38, -1.7], "O252": [0.28, -1.51, 1.97], "O88": [0.63, 2.52, 0.86], "O97": [2.38, 0.62, 1.44], "O72": [-0.93, -2.71, -0.91], "Hf144": [1.95, 1.56, -1.82], "Hf170": [-1.24, -2.62, 1.08], "O117": [-2.37, 1.99, 0.2], "Zn57": [-0.88, 2.92, -0.73], "Hf163": [1.21, 0.07, 3.06], "Hf174": [-3.29, 0.32, -0.37], "Zn51": [-1.0, 0.59, -3.25], "O257": [-2.67, 0.45, -2.34], "Zn60": [0.68, -3.07, -1.83], "Hf147": [3.17, -1.56, -1.55], "Hf164": [-2.04, 2.54, 2.09], "O259": [1.85, -2.12, -3.09], "Hf179": [2.74, 2.83, 1.53], "O109": [2.37, -3.49, -0.79], "O202": [-0.32, 0.86, 4.21], "O221": [-2.91, 1.12, 3.01], "O232": [2.93, -1.47, 2.85], "O127": [1.73, 2.25, 3.31], "O73": [-1.43, 4.38, 0.79], "O194": [0.85, -1.66, 4.41], "O248": [-0.65, 3.59, 3.23], "O85": [-1.36, 4.22, -2.03], "O213": [-0.81, -3.94, -3.09], "O223": [2.51, 0.36, 4.76], "O198": [-3.69, 3.8, 2.22]}}, "change of HSE06's formation energy in a cell of twice the area, eV": 0.04, "higher_forms_without_the_electronic_search": {"r²SCAN": [{"eV_higher": 0.08, "net_spin_moment_mu_B": 0, "new_bonds_angstrom": {"Zn57–O113": 2.09, "O88–O193": 1.49, "O88–Zn261": 2.04, "O113–Zn261": 2.15, "O137–Zn261": 1.97, "O242–Zn261": 1.87}, "broken_bonds_angstrom": {"Hf144–O193": 3.22}}, {"eV_higher": 0.66, "net_spin_moment_mu_B": 0, "new_bonds_angstrom": {"In23–O113": 2.45, "Zn60–O213": 2.21, "O88–Zn261": 1.93, "O113–O242": 1.49, "O137–Zn261": 2.0, "O193–Zn261": 1.98, "O242–Zn261": 2.05}, "broken_bonds_angstrom": {"Hf179–O193": 3.28}}, {"eV_higher": 0.79, "net_spin_moment_mu_B": 2, "new_bonds_angstrom": {"Zn60–O213": 2.22, "O87–Hf177": 2.09, "O92–Hf180": 2.36, "O97–Zn261": 2.04, "O99–Hf162": 2.29, "O113–Zn261": 1.97, "O131–Hf175": 2.29, "O137–Zn261": 1.93, "Hf142–O199": 2.18, "Hf159–O214": 2.6, "Hf166–O194": 2.6, "Hf172–O242": 2.24, "Hf176–O221": 2.33, "O242–Zn261": 2.12}, "broken_bonds_angstrom": {"Zn53–O99": 2.5, "Zn60–O242": 2.84, "O131–Hf165": 3.39, "Hf158–O219": 3.1, "Hf159–O199": 3.79, "Hf172–O201": 3.42, "Hf177–O214": 3.44}}, {"eV_higher": 0.86, "net_spin_moment_mu_B": 2, "new_bonds_angstrom": {"Zn57–O113": 2.14, "Zn60–O213": 2.14, "O88–Zn261": 1.98, "O113–Zn261": 2.11, "O137–Zn261": 1.94, "Hf144–O242": 2.37, "O242–Zn261": 1.94}, "broken_bonds_angstrom": {"Zn60–O242": 3.15}}, {"eV_higher": 0.95, "net_spin_moment_mu_B": 2, "new_bonds_angstrom": {"O88–Zn261": 1.98, "O113–Zn261": 2.05, "O137–Zn261": 2.0, "O242–Zn261": 1.97}}, {"eV_higher": 1.57, "net_spin_moment_mu_B": 0, "new_bonds_angstrom": {"Zn57–O113": 2.2, "Zn60–O213": 2.23, "O88–Zn261": 1.95, "O97–Zn261": 2.19, "O113–Zn261": 2.24, "O137–Zn261": 2.07, "O242–Zn261": 1.93}}, {"eV_higher": 1.61, "net_spin_moment_mu_B": 0, "new_bonds_angstrom": {"In21–O109": 2.43, "O88–Zn261": 1.94, "O97–Zn261": 2.12, "O113–Zn261": 2.01, "O137–Zn261": 1.91, "Hf172–O242": 2.19, "O193–Zn261": 2.05}, "broken_bonds_angstrom": {"O109–Hf147": 3.66, "Hf172–O201": 3.35}}]}}, {"charge": "−1", "formation_energy_eV": {"HSE06": 10.46, "HISS": 11.46, "r²SCAN": 9.39}, "in_HSE06": {"net_spin_moment_mu_B": 1, "atoms": [{"atom": "Zn261", "bonds_angstrom": {"O137": 1.946, "O113": 2.005, "O242": 2.007, "O97": 2.115}, "bond_angles_degrees": [71.4, 100.2, 105.4, 120.3, 123.8, 130.0], "iao_charge": 1.51}, {"atom": "O88", "bonds_angstrom": {"Hf163": 2.127, "Hf164": 2.131}, "bond_angles_degrees": [147.9], "iao_charge": -0.5, "iao_charge_in_the_clean_stack": -0.76}, {"atom": "Zn53", "bonds_angstrom": {"O110": 1.897, "O94": 1.916, "O204": 1.928, "O67": 2.179}, "bond_angles_degrees": [82.8, 83.2, 102.8, 112.1, 120.1, 127.9], "iao_charge": 1.51, "iao_charge_in_the_clean_stack": 1.51}, {"atom": "O99", "bonds_angstrom": {"Zn46": 1.964, "Hf148": 2.085, "Hf162": 2.305}, "bond_angles_degrees": [108.6, 117.0, 132.3], "iao_charge": -1.03, "iao_charge_in_the_clean_stack": -1.1}, {"atom": "Zn60", "bonds_angstrom": {"O72": 1.875, "O109": 1.951, "O259": 1.976}, "bond_angles_degrees": [89.8, 126.6, 135.1], "iao_charge": 1.5, "iao_charge_in_the_clean_stack": 1.52}, {"atom": "O242", "bonds_angstrom": {"Zn261": 2.007, "Hf147": 2.009, "Hf172": 2.104}, "bond_angles_degrees": [104.0, 111.5, 130.6], "iao_charge": -0.92, "iao_charge_in_the_clean_stack": -0.89}, {"atom": "O131", "bonds_angstrom": {"Hf159": 2.046, "Hf176": 2.137, "Hf175": 2.267}, "bond_angles_degrees": [104.4, 110.2, 143.3], "iao_charge": -0.79, "iao_charge_in_the_clean_stack": -0.76}, {"atom": "Hf165", "bonds_angstrom": {"O223": 2.004, "O138": 2.019, "O187": 2.062, "O127": 2.103, "O140": 2.11, "O71": 2.284}, "iao_charge": 1.49, "iao_charge_in_the_clean_stack": 1.5}], "new_bonds_angstrom": {"O87–Hf177": 2.1, "O92–Hf180": 2.38, "O97–Zn261": 2.11, "O99–Hf162": 2.31, "O113–Zn261": 2.01, "O131–Hf175": 2.27, "O137–Zn261": 1.95, "Hf142–O199": 2.17, "Hf159–O214": 2.5, "Hf166–O194": 2.71, "Hf172–O242": 2.1, "Hf176–O221": 2.32, "O242–Zn261": 2.01}, "broken_bonds_angstrom": {"Zn53–O99": 2.54, "Zn60–O242": 2.9, "O131–Hf165": 3.43, "O140–Hf179": 2.97, "Hf158–O219": 3.13, "Hf159–O199": 3.81, "Hf172–O201": 3.51, "Hf177–O214": 3.49}, "largest_move_of_a_host_atom_angstrom": {"within 5 Å": 0.95, "beyond": 1.42}, "hirshfeld_spins": {"O88": 0.74, "O202": 0.16}, "hyperfine_couplings_MHz": [{"atom": "O88", "isotope": "O-17", "isotropic": -50.1, "principal_values": [-300.1, 73.8, 76.1]}, {"atom": "O202", "isotope": "O-17", "isotropic": -68.1, "principal_values": [-127.0, -38.9, -38.4]}, {"atom": "O117", "isotope": "O-17", "isotropic": -8.2, "principal_values": [-22.4, -1.2, -0.9]}, {"atom": "O137", "isotope": "O-17", "isotropic": -6.4, "principal_values": [-15.2, -2.0, -2.0]}], "included_correction_for_periodic_images_eV": -0.03, "near_atoms_angstrom": {"Zn261": [0.48, -0.04, -0.09], "O137": [-1.3, -0.76, 0.22], "O113": [0.48, 0.6, -1.99], "O97": [1.69, 0.55, 1.54], "O242": [2.15, -1.16, -0.09], "O193": [0.94, 2.32, -0.11], "O88": [-1.0, 0.88, 2.34], "Hf174": [-2.93, 0.29, -0.39], "O117": [-2.18, 1.98, 0.37], "O252": [-0.14, -1.72, 2.46], "Hf170": [-1.22, -2.7, 1.06], "Zn57": [-0.8, 3.07, -0.52], "O72": [-0.77, -3.05, -0.88], "Hf163": [0.7, -0.04, 3.22], "Hf144": [2.01, 1.83, -1.9], "O257": [-2.44, 0.6, -2.37], "Zn51": [-0.86, 0.52, -3.36], "Zn60": [0.91, -3.21, -1.72], "Hf172": [3.45, -0.6, 1.47], "Hf147": [3.38, -1.66, -1.59], "Hf164": [-2.35, 2.53, 2.31], "O259": [1.92, -2.13, -3.03], "O127": [1.45, 2.44, 3.24], "O109": [2.58, -3.75, -0.88], "O187": [3.87, 1.36, 2.42], "O223": [2.23, 0.36, 4.73], "Hf165": [3.24, 2.03, 4.26], "O140": [3.53, 4.03, 3.66], "O71": [2.0, 3.32, 5.68], "Hf176": [-4.52, 1.94, 5.57], "O138": [4.36, 2.16, 5.94], "Hf159": [5.36, 4.77, 3.02], "O131": [-4.89, 3.85, 4.69], "Hf162": [-1.82, -1.73, 8.69], "O67": [-0.58, 2.54, 9.22], "O94": [-3.22, 2.06, 8.78], "Hf175": [-4.96, 5.45, 6.29], "O204": [-0.88, -0.13, 9.68], "Zn53": [-2.11, 1.29, 10.14], "O99": [-3.59, -0.75, 9.79], "Hf148": [-5.07, 0.58, 9.17], "Zn46": [-3.93, -1.76, 11.44], "O110": [-2.0, 1.77, 11.97]}}, "higher_forms_without_the_electronic_search": {"r²SCAN": [{"eV_higher": 0.44, "net_spin_moment_mu_B": 1, "new_bonds_angstrom": {"Zn57–O113": 2.21, "O88–Zn261": 2.01, "O113–Zn261": 2.1, "O137–Zn261": 2.02, "O242–Zn261": 1.9}}, {"eV_higher": 0.51, "net_spin_moment_mu_B": 1, "new_bonds_angstrom": {"Zn57–O113": 2.04, "Zn60–O213": 2.16, "O88–Zn261": 1.98, "O113–Zn261": 2.22, "O137–Zn261": 1.96, "Hf144–O242": 2.22, "O242–Zn261": 1.91}, "broken_bonds_angstrom": {"Zn60–O242": 2.94}}, {"eV_higher": 0.64, "net_spin_moment_mu_B": 1, "new_bonds_angstrom": {"In21–O109": 2.43, "O88–Zn261": 2.04, "O97–Zn261": 2.04, "O113–Zn261": 2.02, "O137–Zn261": 1.95, "Hf172–O242": 2.21, "O193–Zn261": 2.16}, "broken_bonds_angstrom": {"O109–Hf147": 3.65, "Hf172–O201": 3.3}}]}}, {"charge": "−2", "formation_energy_eV": {"HSE06": 11.77, "HISS": 13.29, "r²SCAN": 9.85}, "in_HSE06": {"net_spin_moment_mu_B": 0, "atoms": [{"atom": "Zn261", "bonds_angstrom": {"O137": 2.009, "O113": 2.105, "O97": 2.14, "O88": 2.198, "O242": 2.246, "O193": 2.267}, "iao_charge": 1.52}, {"atom": "Zn53", "bonds_angstrom": {"O110": 1.901, "O94": 1.917, "O204": 1.929, "O67": 2.165}, "bond_angles_degrees": [83.3, 83.6, 101.1, 113.2, 120.2, 126.6], "iao_charge": 1.5, "iao_charge_in_the_clean_stack": 1.51}, {"atom": "O99", "bonds_angstrom": {"Zn46": 1.957, "Hf148": 2.071, "Hf162": 2.358}, "bond_angles_degrees": [108.9, 116.6, 132.2], "iao_charge": -1.03, "iao_charge_in_the_clean_stack": -1.1}, {"atom": "Zn60", "bonds_angstrom": {"O72": 1.841, "O109": 1.916, "O259": 1.983}, "bond_angles_degrees": [91.8, 131.5, 136.6], "iao_charge": 1.5, "iao_charge_in_the_clean_stack": 1.52}, {"atom": "O242", "bonds_angstrom": {"Hf147": 2.001, "Hf172": 2.143, "Zn261": 2.246}, "bond_angles_degrees": [101.1, 107.2, 137.2], "iao_charge": -0.91, "iao_charge_in_the_clean_stack": -0.89}, {"atom": "O131", "bonds_angstrom": {"Hf159": 2.034, "Hf176": 2.109, "Hf175": 2.314}, "bond_angles_degrees": [103.6, 108.8, 145.4], "iao_charge": -0.79, "iao_charge_in_the_clean_stack": -0.76}, {"atom": "Hf165", "bonds_angstrom": {"O223": 1.992, "O138": 2.032, "O187": 2.037, "O127": 2.084, "O140": 2.123, "O71": 2.326}, "iao_charge": 1.47, "iao_charge_in_the_clean_stack": 1.5}, {"atom": "Hf158", "bonds_angstrom": {"O226": 1.974, "O194": 2.006, "O258": 2.021, "O223": 2.106, "O100": 2.184, "O241": 2.384}, "iao_charge": 1.54, "iao_charge_in_the_clean_stack": 1.59}], "new_bonds_angstrom": {"O87–Hf177": 2.14, "O88–Zn261": 2.2, "O92–Hf180": 2.34, "O97–Zn261": 2.14, "O99–Hf162": 2.36, "O113–Zn261": 2.11, "O131–Hf175": 2.31, "O137–Zn261": 2.01, "Hf142–O199": 2.17, "Hf159–O214": 2.58, "Hf166–O194": 2.72, "Hf172–O242": 2.14, "Hf176–O221": 2.74, "O193–Zn261": 2.27, "O242–Zn261": 2.25}, "broken_bonds_angstrom": {"Zn53–O99": 2.52, "Zn60–O242": 2.67, "O131–Hf165": 3.4, "Hf158–O219": 3.14, "Hf159–O199": 3.8, "Hf172–O201": 3.5, "Hf177–O214": 3.46}, "largest_move_of_a_host_atom_angstrom": {"within 5 Å": 0.87, "beyond": 1.43}, "included_correction_for_periodic_images_eV": 0.06, "near_atoms_angstrom": {"Zn261": [0.31, 0.21, 0.16], "O137": [-1.37, -0.9, 0.07], "O113": [0.35, 0.73, -1.88], "O88": [-0.67, 0.98, 1.98], "O242": [2.1, -1.12, -0.1], "O97": [1.86, 0.59, 1.59], "O193": [0.99, 2.36, -0.04], "O252": [-0.12, -1.7, 2.41], "O117": [-2.24, 1.95, 0.17], "Hf174": [-2.95, 0.22, -0.48], "Hf170": [-1.2, -2.75, 1.04], "Zn57": [-0.76, 3.03, -0.58], "Hf163": [0.66, 0.04, 3.16], "Hf144": [1.97, 1.84, -1.85], "O72": [-0.76, -3.27, -0.87], "Zn51": [-0.87, 0.53, -3.34], "Zn60": [0.96, -3.08, -1.5], "O257": [-2.53, 0.47, -2.48], "Hf172": [3.47, -0.64, 1.48], "Hf147": [3.35, -1.61, -1.57], "O259": [1.86, -2.12, -2.98], "O127": [1.52, 2.45, 3.28], "O109": [2.64, -3.72, -0.81], "O187": [3.99, 1.38, 2.47], "O194": [0.6, -1.54, 4.8], "O223": [2.27, 0.35, 4.72], "Hf165": [3.29, 2.0, 4.28], "O241": [2.55, -3.53, 4.76], "Hf158": [2.3, -1.42, 5.85], "O140": [3.59, 4.01, 3.66], "O71": [2.04, 3.34, 5.71], "O226": [4.2, -1.68, 5.38], "Hf176": [-4.52, 1.94, 5.69], "O138": [4.37, 2.16, 5.99], "O131": [-4.85, 3.79, 4.71], "Hf159": [5.46, 4.69, 3.03], "O258": [2.3, -0.31, 7.54], "O100": [2.51, -2.89, 7.46], "Hf162": [-1.79, -1.73, 8.65], "O94": [-3.21, 2.07, 8.8], "O67": [-0.58, 2.56, 9.27], "Hf175": [-4.94, 5.47, 6.3], "O204": [-0.86, -0.13, 9.66], "Zn53": [-2.09, 1.27, 10.14], "O99": [-3.58, -0.73, 9.81], "Hf148": [-5.06, 0.59, 9.2], "Zn46": [-3.93, -1.74, 11.45], "O110": [-1.99, 1.77, 11.97]}}, "higher_forms_without_the_electronic_search": {"r²SCAN": [{"eV_higher": 0.2, "net_spin_moment_mu_B": 0, "new_bonds_angstrom": {"Zn57–O113": 2.23, "O88–Zn261": 1.99, "O92–Hf180": 2.37, "O113–Zn261": 2.16, "O137–Zn261": 2.06, "Hf142–O199": 2.29, "O242–Zn261": 1.94}, "broken_bonds_angstrom": {"Hf159–O199": 3.71}}, {"eV_higher": 0.33, "net_spin_moment_mu_B": 0, "new_bonds_angstrom": {"Zn57–O113": 2.22, "O88–Zn261": 2.0, "O113–Zn261": 2.16, "O137–Zn261": 2.05, "O242–Zn261": 1.94}}, {"eV_higher": 0.48, "net_spin_moment_mu_B": 0, "new_bonds_angstrom": {"In21–O109": 2.38, "O88–Zn261": 2.01, "O97–Zn261": 2.09, "O113–Zn261": 2.04, "O137–Zn261": 1.98, "Hf172–O242": 2.25, "O193–Zn261": 2.26}, "broken_bonds_angstrom": {"O109–Hf147": 3.65, "Hf172–O201": 3.3}}]}}], "to_add_to_HSE06's_formation_energies_eV": {"with Hf from amorphous HfO₂ that is in equilibrium with the element O": -10.39}, "charges_tried_and_not_held": {"r²SCAN": {"+4": "a hole lay in the stack's own filled states, wholly or in part", "+3": "a hole lay in the stack's own filled states, wholly or in part"}}, "agreement_of_the_functionals": {"formation_energies_of_one_sign": "5 of 5"}, "run_times": ["r²SCAN relaxation in our DFT code, 44 runs (260 atoms): 135 to 2,490 s each on 16 vCPUs (AMD EPYC, AMD EPYC 9755, Intel Xeon, Intel Xeon 6975P-C, Intel Xeon Platinum 8488C).", "search of the defect's forms with the learned potential PET-MAD, 2 runs (260 atoms): 193 to 243 s each on 16 vCPUs (AMD EPYC).", "r²SCAN single point with a search for lower states in our DFT code, 6 runs (260 atoms): 209 to 758 s each on 32 vCPUs (AMD EPYC, AMD EPYC 9755, Intel Xeon).", "r²SCAN rough single points on the proposed forms in our DFT code, 6 runs (260 atoms): 190 to 800 s each on 16 vCPUs (AMD EPYC, Intel Xeon).", "r²SCAN relaxation in our DFT code, 5 runs (260 atoms): 16 to 32 s each on one H100.", "relaxations with a learned potential, and not DFT, 10 runs (260 atoms): 6 to 15 s each on one shared H100.", "r²SCAN single point with a search for lower states in our DFT code, 2 runs (260 atoms): 19 to 28 s each on one H100.", "HSE06 relaxation in our DFT code (260 atoms): 35 s on one H200.", "HSE06 single point with a search for lower states in our DFT code (260 atoms): 1,199 s on 32 vCPUs (AMD EPYC).", "HSE06 relaxation in our DFT code, 13 runs (260 to 520 atoms): 24 to 239 s each on one H100.", "HSE06 single point with a search for lower states in our DFT code, 9 runs (260 atoms): 63 to 210 s each on one H100.", "HISS single point with a search for lower states in our DFT code, 5 runs (260 atoms): 81 to 139 s each on one H100.", "HISS single point with a search for lower states in our DFT code (260 atoms): 1,479 s on 32 vCPUs (AMD EPYC).", "TASK single point with a search for lower states in our DFT code, 5 runs (260 atoms): 18 to 22 s each on one H100.", "TASK single point with a search for lower states in our DFT code (260 atoms): 177 s on 32 vCPUs (AMD EPYC)."]}